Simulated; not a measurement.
{"formula": "BaAgZnIn2", "space_group": "Imm2", "property": "optical response and colour of a metal", "method": {"name": "r²SCAN", "program": "dft", "known_error": "In our tests on 21 metals, its reflectance near 633 nm missed the measured one by 4 percentage points in the median, but by 19 to 28 in copper, TiN and AuAl₂, and in an earlier test by 38 in VN."}, "notes": ["The spectrum is that of independent particles, without local fields or spin–orbit coupling. The free electrons' damping isn't calculated, but taken as 0.1 eV. The transitions between bands are smeared by 0.1 eV, and their lifetimes, which would smooth peaks and dips, are left out.", "A reflectance is a flat surface's at normal incidence, and the colour is that of its mirror reflection in daylight. They and ε are means over polarisations. The film is free-standing and has that mean ε, and the sunlight is AM1.5G. The sphere is far smaller than the wavelength, and a value for a range is a mean over photon energy. The dip is the lowest clear local minimum from 390 to 750 nm, and its place is only rough.", "r²SCAN puts the filled d bands of Ag too high, so any transitions from them begin too low, in a true metal by some tenths of an eV.", "The lowest plasmon is taken as the first energy at which ε₁ rises through zero with an ε₂ under 2, or under 5 if that zero is sharp. The strongest peak of energy loss can lie far higher. Over 8 eV ε₁ often grazes zero, so the plasmon can be many eV wide, and another zero could have counted. Its energy hasn't been tested against measurement."], "values": {"unscreened_plasma_energy_of_free_electrons_eV": 4.44, "least_unscreened_plasma_energy_over_polarisations_eV": 4.19, "polarisation_of_plasmon_and_onset": "none, as they are those of the mean ε", "lowest_plasmon_eV": 10.29, "interband_onset_eV": null, "reflectance_percent": {"450 nm": 55, "550 nm": 60, "633 nm": 60, "650 nm": 59}, "permittivity_at_633_nm": {"ε1": -2.8, "ε2": 24}, "dip_in_reflectance": {"wavelength_nm": 690, "reflectance_percent": 56}, "interband_ε2": {"0.5 eV": 48, "0.75 eV": 30, "1 eV": 26, "1.25 eV": 28, "1.5 eV": 20, "2 eV": 23, "3 eV": 9.0, "5 eV": 5.1}, "plasmonic_quality_−ε1/ε2_at_633_nm": 0.12, "colour_CIELAB": {"L*": 82, "a*": 0, "b*": 4, "C*": 4}, "sunlight_absorbed_by_an_opaque_piece_percent": 39, "daylight_through_a_10_nm_film_percent": 24, "width_of_hyperbolic_range_eV": 0.0, "absorption_of_a_small_sphere_in_water_um2_per_um3": {"400 to 700 nm": 20, "700 to 1350 nm": 5.7}, "mean_interband_ε2_from_800_to_2500_nm": 30}, "structure": {"cell": {"a": 4.806, "b": 4.823, "c": 11.349}, "sites": [["Ba", "2a", 0, 0, 0], ["Ag", "2b", 0, 0.5, 0.2539], ["Zn", "2a", 0, 0, 0.3747], ["In", "2a", 0, 0, 0.6155], ["In", "2b", 0, 0.5, 0.76]], "relaxed_in": "r²SCAN", "starting_structure": "a calculated one from the Alexandria database"}, "ground_state": {"method": "r²SCAN", "program": "dft", "energy_above_hull_meV_per_atom": 57, "magnetic_order": "none"}, "notes_on_the_results": {"notes": ["The free electrons' plasma energy is 4.44 eV (4.5 along a, 4.2 along b and 4.6 along c). The mean ε₁ first rises through zero at 1.83 eV, but with an ε₂ of 21 that is too damped to count as a plasmon. The lowest zero that is sharp, or has little loss, is the plasmon at 10.29 eV.", "Up to 8 eV, the mean ε₂ of the transitions between bands has a local peak of 47 at 0.5 eV. It is already over 1 at 0.3 eV, the lowest energy that is looked at, so no onset is given. A clear window, in which it stays under 1 just above the plasmon, is looked for only where the plasmon lies under 5 eV.", "At 633 nm, by axis, ε is −4.7 + 25i along a, 3.7 + 32i along b and −7.5 + 15i along c.", "The absorption of a small sphere of it in water has no strong, clear peak between 0.5 and 5 eV, but rises to 104 μm² per μm³ by 5 eV. The sphere's plasmon needs ε₁ near −3.5 and a small ε₂.", "From 1.43 eV to 2.00 eV, ε₁ is negative for one polarisation and positive for another, and that is the widest of several such stretches. But to count as hyperbolic it has to be larger in size than ε₂ in both, and no such range is 0.05 eV wide. Within that stretch it comes nearest at 1.84 eV, where ε is −1.3 + 23i along a, 9.0 + 25i along b and −7.3 + 16i along c."]}, "run_times": {"this_property": ["r²SCAN single point with independent-particle optics (5 atoms, 480 k-points, 240-point k-mesh for the optics, 77 bands, k·p interpolation between the k-points): 84 s on 4 vCPUs (AMD EPYC)."]}}